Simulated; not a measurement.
{"formula": "TiMo", "space_group": "Pmmn", "property": "Bader charges", "method": {"name": "r²SCAN, with Bader's analysis of the density", "program": "our DFT code", "known_error": "In our tests on over 100 crystals, our DFT code's and VASP's mean charges of an element differed by 0.01 e in the median, and by about 0.3 e at most, in perchlorates, where our DFT code's match a calculation with all the electrons."}, "notes": ["Sites are numbered by element in the order of the structure's list, and are given only where an element's atoms differ by 0.05 e or more.", "A Bader charge is not an oxidation state: in a salt it's usually smaller, and in an alloy it also counts how the atoms share the space.", "Our own script averages the atoms' charges, and gives any maximum of the density on a bond between two like atoms of a non-metal or metalloid to those atoms.", "Electrons between the atoms, as in an electride, count as an atom's unless the density has a maximum there."], "structure": {"origin_choice": 2, "cell": {"a": 3.162, "b": 4.467, "c": 9.115}, "sites": [["Ti", "2a", 0.25, 0.25, 0.026], ["Ti", "2b", 0.25, 0.75, 0.2527], ["Mo", "2a", 0.25, 0.25, 0.4931], ["Mo", "2b", 0.25, 0.75, 0.741]], "relaxed_in": "r²SCAN", "starting_structure": "a calculated one from the Open Quantum Materials Database"}, "values": {"mean_charges_e": {"Ti": 0.8, "Mo": -0.8}, "charges_of_unlike_sites_e": {"Ti1": 0.54, "Ti2": 1.05, "Mo1": -0.33, "Mo2": -1.26}, "mean_basin_volumes_Å3": {"Ti": 12.6, "Mo": 19.5}}, "ground_state": {"method": "r²SCAN", "program": "our DFT code", "energy_above_hull_meV_per_atom": 30, "magnetic_order": "none"}, "notes_on_the_results": {"notes": ["The remaining notes are on the crystal's structure and ground state.", "Another structure of this formula, one from Alexandria in space group Imma, lies 23 meV per atom below the crystal."]}, "run_times": {"this_property": ["Our DFT code, r²SCAN single point with Bader charges (8 atoms, 672 k-points): 53 s on 4 vCPUs (Intel Xeon)."]}}